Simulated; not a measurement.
{"formula": "RbHP2O6", "space_group": "C2/c", "property": "relaxed structure and formation energy", "method": {"name": "r²SCAN", "program": "dft", "known_error": "On oxides and halides in our tests, it missed measured formation enthalpies by 0.07 eV per atom and volumes by 1% on average. Its competing phases and elements may have used any of our builds. Put on one zero, their energies agreed within 0.13 meV per atom in nine of ten, but about one magnetic run in fifty ended in another state."}, "notes": ["A learned potential took the relaxation's first steps, and DFT finished it. No distortion of lower symmetry was looked for, except any that an order of spins or orbitals brings, so the crystal may be unstable against one.", "The hull is built from a list of measured and predicted phases of these elements, in the same method. Most of those were relaxed by a learned potential and then loosely by DFT, which in a few left the potential's cell as it was.", "A label such as O1 counts that element's sites, in the structure's order.", "The formation energy is relative to bcc Rb, H₂ molecules, black P (measured enthalpies usually start from red P or else from white P, which lies higher) and O₂ molecules.", "Our list of phases has no other structure of this formula, so none was compared.", "The gap in r²SCAN is typically 20 to 30% too narrow, by our tests."], "structure": {"cell": {"a": 10.53, "b": 12.567, "c": 4.593, "beta": 105.32}, "sites": [["Rb", "4e", 0, 0.1419, 0.25], ["H", "4e", 0, 0.6532, 0.25], ["P", "8f", 0.1907, 0.4295, 0.0838], ["O", "8f", 0.0983, 0.3397, 0.9513], ["O", "8f", 0.1468, 0.4663, 0.3771], ["O", "8f", 0.1665, 0.0893, 0.8487]], "relaxed_in": "r²SCAN", "before_relaxation": {"source": "a guess, made by putting other elements into another crystal's structure, and relaxing or resizing it with learned potentials", "space_group": "C2/c", "cell": {"a": 10.542, "b": 12.647, "c": 4.633, "beta": 105.49}, "sites": [["Rb", "4e", 0, 0.1352, 0.25], ["H", "4e", 0, 0.6535, 0.25], ["P", "8f", 0.1892, 0.4301, 0.0806], ["O", "8f", 0.0978, 0.3398, 0.9527], ["O", "8f", 0.1441, 0.4681, 0.3688], ["O", "8f", 0.1675, 0.0869, 0.8487]]}}, "values": {"formation_energy_eV_per_atom": -2.17, "energy_above_hull_meV_per_atom": 0, "cohesive_energy_eV_per_atom": 4.86, "band_gap_eV": 6.13, "gap_is_direct": true, "least_direct_gap_eV": 6.13, "density_g_per_cm3": 2.77, "volume_Å3_per_atom": 14.65, "magnetic_order": "none", "dimensions_of_bonding": 3, "is_polar": false, "nearest_neighbours_Å": {"H–O": 1.2, "P–O": 1.47, "Rb–O": 2.92}, "neighbours": {"Rb": "8 O at 2.92 to 3.36 Å [4 more O at 3.91 to 3.98 Å]", "H": "2 O at 1.20 Å (172° apart)", "P": "4 O at 1.47 to 1.61 Å", "O1": "1 H at 1.20 Å, 1 P at 1.51 Å and 1 Rb at 3.14 Å", "O2": "2 P at 1.60 and 1.61 Å (129° apart)", "O3": "1 P at 1.47 Å and 3 Rb (1 at 2.92, 1 at 2.93 and 1 at 3.36 Å)"}, "lowest_mixture_of_other_formulas": [{"formula": "HPO3", "space_group": "Pbcm", "share_of_atoms": 0.5, "formation_energy_eV_per_atom": -1.88, "structure_is_from": "our own calculations"}, {"formula": "RbPO3", "space_group": "P2_1/c", "share_of_atoms": 0.5, "formation_energy_eV_per_atom": -2.446, "structure_is_from": "the Materials Project"}], "energy_above_that_mixture_meV_per_atom": -6}, "notes_on_the_results": {"notes": ["Through its 4 O, P shares corners with 2 P (P–O–P 129°). That count leaves out Rb.", "The relaxed crystal is itself among the listed phases, one built by analogy with a form of KHP₂O₆.", "No moments survive from a start with parallel spins.", "The band gap is direct, at Γ. The valence bands are as high at a point near k = (0, 0.6, 0), to within 0.01 eV. Here k is in the reciprocal axes of the conventional cell."]}, "run_times": {"relaxation_and_ground_state": ["The learned potential PET-MAD, first guess at the structure, which DFT may not use (20 atoms): 19 s on 4 vCPUs (AMD EPYC).", "r²SCAN single point (20 atoms, 36 k-points, spin-polarised): 29 s on 4 vCPUs (Intel Xeon).", "r²SCAN single point (20 atoms, 135 k-points): 5 s on 16 vCPUs (AMD EPYC).", "r²SCAN relaxation (20 atoms, 36 k-points, 8 steps): 16 s on 16 vCPUs (Intel Xeon).", "r²SCAN single point with band energies (20 atoms, 36 k-points, bands at 91 k-points): 6 s on 16 vCPUs (AMD EPYC).", "r²SCAN single point with band energies (20 atoms, 36 k-points, bands at 22 k-points): 23 s on 4 vCPUs (Intel Xeon).", "Together these used 12 vCPU-minutes."]}}